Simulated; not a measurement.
{"formula": "In2AsSe", "space_group": "R-3m", "property": "Bader charges", "method": {"name": "r²SCAN, with Bader's analysis of the density", "program": "our DFT code", "known_error": "In our tests on over 100 crystals, our DFT code's and VASP's mean charges of an element differed by 0.01 e in the median, and by about 0.3 e at most, in perchlorates, where our DFT code's match a calculation with all the electrons."}, "notes": ["A Bader charge is not an oxidation state: in a salt it's usually smaller, and in an alloy it also counts how the atoms share the space.", "Our own script averages the atoms' charges, and gives any maximum of the density on a bond between two like atoms of a non-metal or metalloid to those atoms.", "Electrons between the atoms, as in an electride, count as an atom's unless the density has a maximum there."], "values": {"mean_charges_e": {"In": 0.9, "As": -0.89, "Se": -0.91}, "mean_basin_volumes_Å3": {"In": 19.7, "As": 26.5, "Se": 29.1}}, "structure": {"cell": {"a": 4.069, "c": 19.889}, "sites": [["In", "6c", 0, 0, 0.2556], ["As", "3a", 0, 0, 0], ["Se", "3b", 0, 0, 0.5]], "relaxed_in": "r²SCAN", "starting_structure": "a calculated one from the Alexandria database"}, "ground_state": {"method": "r²SCAN", "program": "our DFT code", "energy_above_hull_meV_per_atom": 117, "magnetic_order": "none"}, "run_times": {"this_property": ["Our DFT code, r²SCAN single point with Bader charges (4 atoms, 2,048 k-points): 19 s on 4 vCPUs (AMD EPYC)."]}}